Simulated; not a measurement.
{"formula": "Cs2NaFeCl6", "space_group": "Fm-3m", "property": "the paramagnet's gap, local moments and mass enhancement, from its d electrons' repulsion", "method": {"name": "DFT+DMFT, starting from the crystal as relaxed in r²SCAN+U+rVV10 (U = 2.5 eV on Fe)", "program": "w2dynamics 1.1.5; Quantum ESPRESSO 7.5; TRIQS 4.0.2", "settings": {"double_counting": "following", "kelvin": 600, "anion_u": true}, "run_in": "r²SCAN+DMFT at 600 K", "in_general": "Dynamical mean-field theory solves open d shells' density–density repulsion by quantum Monte Carlo, without magnetic order, spin–orbit coupling or correlations between atoms. It starts from DFT, with a fixed U lowering anions' p levels. U is from linear response (±0.5 eV), and J 70% of the atom's. Gaps are mostly within 1 eV of measurement (Fe₂O₃'s is nearly doubled), γ within about threefold. Some Mott insulators stay metallic. Its bands are r²SCAN's, or PBEsol's if that loop fails, lets a d count run away or loses a high spin. In our tests, whose pseudopotentials kept their model core charges, its gaps on r²SCAN's and PBEsol's bands differed by up to about 0.8 eV, either way. On r²SCAN's bands with those pseudopotentials, over a third of the high-spin oxides of Mn, Fe and Co didn't settle, and so got no values. On PBEsol's, the fluoride MnF₂'s gap is 2 to 4 eV too narrow. Quantum ESPRESSO gives the bands and U. TRIQS gives the orbitals and lattice sums, and w2dynamics the Monte Carlo, which TRIQS repeats. Our own scripts run the loop, fit the self-energy, and derive gaps, masses and γ."}, "structure": {"cell": {"a": 10.265}, "sites": [["Cs", "8c", 0.25, 0.25, 0.25], ["Na", "4a", 0, 0, 0], ["Fe", "4b", 0.5, 0.5, 0.5], ["Cl", "24e", 0.2664, 0, 0]], "relaxed_in": "r²SCAN+U+rVV10 (U = 2.5 eV on Fe)", "starting_structure": "a measured one from the Crystallography Open Database"}, "values": {"paramagnet's_state_by_DMFT_(insulator_semimetal_bad_metal_damped_metal_or_Fermi_liquid)": "insulator", "paramagnet's_gap_by_DMFT_in_eV": null, "magnetic_ions'_share_of_the_states_at_the_poorer_edge_of_the_gap_by_DMFT_taken_as_0_if_there_is_no_gap_or_a_wide_band_sets_it_in_%": null, "mass_enhancement_by_DMFT": null, "electronic_heat_capacity_coefficient_γ_by_DMFT_per_formula_unit_in_mJ/(mol_K²)": null, "paramagnet's_largest_lasting_local_moment_along_one_axis_by_DMFT_in_μB": 4.8, "largest_instantaneous_local_moment_along_one_axis_by_DMFT_in_μB": 4.79}, "notes_on_the_results": {"notes": ["DFT+DMFT of the paramagnet at 600 K, by w2dynamics and TRIQS on Quantum ESPRESSO's r²SCAN bands without spin (with a GGA's pseudopotentials, remade without their model core charges). The p levels are lowered by a fixed U, from linear response in other compounds: 4 eV on Cl. The d shells have U from linear response in PBEsol and J at 70% of the free atom's: 7.0 and 0.82 eV for Fe.", "The paramagnet is an insulator, where the bands have no gap. The gap's size isn't given.", "Fe's d shell holds 5.23 electrons with its share of the bonds (6.29 in the bands), and that number fluctuates by ±0.45. Electrons in each orbital, lowest level first: t₂g 1.02 × 3; eg 1.08 × 2.", "Fe's moment is 4.79 μB at any instant, as a root mean square along one axis, and 4.77 μB of that lasts rather than being screened."]}, "run_times": {"this_calculation": ["Quantum ESPRESSO, DFPT@PBEsol linear-response Hubbard U with its ground state, 2 runs (10 atoms, 1 perturbed atom): 44 s (coarse k- and q-meshes) and 2.8 min (coarse k-mesh, q-mesh spanning at least 12 Å) on 16 vCPUs (AMD EPYC)."]}}